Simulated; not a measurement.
{"what": "The passage of one Cl₂ molecule from the gas through hexagonal bilayer SiO₂ with no defect.", "series": ["Gases through hexagonal bilayer SiO₂ with no defect (the gas changes)", "Cl₂ through openings in hexagonal bilayer SiO₂ (the opening changes)", "Cl₂ through sheets with no defect (the sheet changes)"], "method": "Plane-wave PAW DFT in VASP 6.6.1, with Gaussian smearing of 0.01 eV, and a correction of the energy for the cell's dipole. Structures, and every value that names no other method, are from r²SCAN+rVV10 on Γ alone, at its own lattice constant. Structures, paths and vibrations are on quicker settings (450 eV, coarser grids and softer datasets), and the values under energies are single points at 500 eV. At each minimum and top the next lower total moment was tried too. So was the next higher, if the free guest and the empty sheet have that much, if moments were opposed, or if the gap for turning a spin was under 1.2 eV. Where a low-lying state had two or more unpaired electrons on separate atoms, one start with those opposed was tried as well. The values of HSE06+D3(BJ), rev-vdW-DF2, RPBE+D3(0) are single points at those structures, from r²SCAN+rVV10's lowest spin state and any of another total within 0.4 eV, and not their own minima or saddles. D3 is added by the library dftd3, with no three-body term. The periodic cell is neutral, with one guest, and the sheet free-standing, with no substrate or field. Spin is collinear, with no spin–orbit coupling. Energies are static, with no zero-point or thermal terms, except where they say so.", "search": "The learned potential PET-MAD-S 1.6 proposed the structures. It relaxed the gas from 36 random places and turns within the sheet, each at a fixed height and within 2.8 Å of the cell's middle, and from ten above it. From 3 of the lowest of those in which the gas and the sheet stayed whole, it pulled the gas out to both sides, which gave 3 whole ways through. r²SCAN+rVV10 followed the lowest from end to end, by our own optimiser: each image was relaxed across the path, with a spring to its proposed place, and the saddles of any highest humps were then converged with no spring. A saddle's order was tested only in the gas's own vibrations. Minima were relaxed in r²SCAN+rVV10 with every atom free and the cell fixed. No way was tried on which the gas comes out in pieces or changes atoms with the sheet, and reactions weren't searched for, so a lower route or minimum may exist.", "lab_check": "This kind missed four of its five marks against measurements, in r²SCAN+rVV10, one of them only for want of two rates. The barriers out of bilayer silica's cage for Ar, Kr and Xe are 1% under, 11% over and 22% over those that we infer from release temperatures on Ru (Zhong et al., Adv. Funct. Mater. 29, 1806583), so their rise from Ar to Xe is 57% too steep. Ten wells on graphene are 19% deeper in all than values scaled from graphite's, and neon's twice as deep. Three wells' heights are within 4%. Of twelve measured limits on rates through perfect sheets, ten are met, and for two we have no rate. We found no measured barrier for a known vacancy, boundary or hole, so those are unchecked.", "known_errors": "The search can miss a lower path or minimum. Eight random cases were searched again, harder and from another seed: seven gave the same within 2 meV, and one a top 16% higher. In cells 1.8 times as large, three cases on graphene and h-BN had tops and wells within 7%. The other functionals are at the main one's lattice constant, so part of their spread is strain. In graphene and h-BN, RPBE gains about 0.8 eV for each Å by which the sheet's bonds lengthen in all, which can be most of a low barrier, and rev-vdW-DF2 a third of that. On the chalcogenides that turns the relaxations' noise into up to 0.01 eV, or all of helium's well. ", "definitions": "Energies count from the free, relaxed gas and the empty sheet, unless they say otherwise. The path runs from above the sheet to below it. A height is that of the gas's centre of mass over the sheet's middle plane, as that lies about the opening. A well is a minimum in which the gas is whole, and none of its atoms lies within 1.2 times their covalent radii's sum of one of the sheet's. A minimum that fails that test counts as bonded, but for a noble gas's. The energy that is simply called the well's is that of the lowest before the path's first hump, or where the faces are alike, of any deeper one after its last, whose mirror image would come first. One within the opening is any between the first and last humps, and can lie outside the sheet. The contacts are the shortest, and the tightest for the atoms' covalent radii, and needn't be whole shells. An element's widening is the mean move, away from the gas and within the sheet's plane, of its atom that is nearest to the gas and any up to 0.3 Å further. A tilt is the angle of the molecule's axis from the upward normal.", "empty_sheet": {"cell": "Si28O56", "lattice_constant_A": 5.261, "faces_are_alike": true, "widest_straight_channel_radius_to_the_nuclei_A": 2.61, "cell_moment_muB": 0, "gap_between_the_cells_levels_at_Γ_eV": {"r²SCAN+rVV10": 6.09, "HSE06+D3(BJ)": 7.34}}, "free_gas": {"bonds_A": ["Cl–Cl 1.980"], "moment_muB": 0}, "energies": {"top_over_the_free_gas_eV": {"r²SCAN+rVV10": 1.5, "HSE06+D3(BJ)": 1.65, "rev-vdW-DF2": 1.58, "RPBE+D3(0)": 1.95}, "well_over_the_free_gas_eV": {"r²SCAN+rVV10": -0.227, "HSE06+D3(BJ)": -0.232, "rev-vdW-DF2": -0.222, "RPBE+D3(0)": -0.226}, "well_within_the_opening_over_the_free_gas_eV": {"r²SCAN+rVV10": 0.86, "HSE06+D3(BJ)": 1.03, "rev-vdW-DF2": 0.96, "RPBE+D3(0)": 1.34}, "top_over_the_well_eV": {"r²SCAN+rVV10": 1.73, "HSE06+D3(BJ)": 1.88, "rev-vdW-DF2": 1.8, "RPBE+D3(0)": 2.18}, "top_over_the_well_within_the_opening_eV": {"r²SCAN+rVV10": 0.64, "HSE06+D3(BJ)": 0.62, "rev-vdW-DF2": 0.63, "RPBE+D3(0)": 0.61}}, "agreement": {"top_over_the_free_gas": "The 4 functionals span 0.45 eV (30% of r²SCAN+rVV10's value), and agree on the sign.", "well_over_the_free_gas": "The 4 functionals span 0.010 eV (4% of r²SCAN+rVV10's value), and agree on the sign."}, "the_gas's_vibrations_per_cm": {"about": "Harmonic, with the sheet held still, and negative where imaginary. Those under about 100 are within the noise.", "free": [555], "at_the_top": [161, 166, 265, 270, 546], "along_the_path": -96}, "what_zero_point_energy_would_add_to_the_top_eV": 0.053, "rates": {"about": "Passages a second through one opening, from the gas at 1 bar, by harmonic transition-state theory with no tunnelling: the prefactor times exp(−top/kT). The prefactor has the ideal gas's free energy, and its vibrations and zero-point energy, free and at the top, with the sheet held still and soft or imaginary modes taken as at least 50 cm⁻¹. It counts one saddle, however many alike there are, and assumes that the opening is empty, so it's rough, by a factor of ten or more. A method whose rate would exceed that at which the gas arrives at the channel is left out.", "at_25_C": {"the_gas's_entropy_J_per_mol_K": 223, "log10_of_arrivals_per_s": 8.6, "log10_of_the_prefactor_per_s": 2.7, "log10_of_the_rate_per_s": {"r²SCAN+rVV10": -22.7, "HSE06+D3(BJ)": -25.2, "rev-vdW-DF2": -24.0, "RPBE+D3(0)": -30.3}, "spread_in_decades": 7.6}, "at_400_C": {"the_gas's_entropy_J_per_mol_K": 252, "log10_of_arrivals_per_s": 8.4, "log10_of_the_prefactor_per_s": 3.3, "log10_of_the_rate_per_s": {"r²SCAN+rVV10": -7.9, "HSE06+D3(BJ)": -9.1, "rev-vdW-DF2": -8.5, "RPBE+D3(0)": -11.3}, "spread_in_decades": 3.4}}, "well_before_the_top": {"height_A": 4.82, "tilt_degrees": 58, "own_bonds_A": ["Cl–Cl 1.982"], "closest_contacts_A": ["Cl to O 3.10", "Cl to O 3.36", "Cl to O 3.36", "Cl to Si 3.87", "Cl to Si 3.87", "Cl to O 3.47"], "bader_charge_e": 0.0, "largest_move_of_a_sheet_atom_A": 0.11, "cell_moment_muB": 0, "gap_between_the_cells_levels_at_Γ_eV": {"r²SCAN+rVV10": 3.55, "HSE06+D3(BJ)": 4.87}}, "well_within_the_opening": {"height_A": 0.0, "tilt_degrees": 0, "own_bonds_A": ["Cl–Cl 1.934"], "closest_contacts_A": ["Cl to O 2.92", "Cl to O 2.93", "Cl to O 2.93", "Cl to O 2.93", "Cl to O 2.93", "Cl to O 2.93", "Cl to Si 3.12", "Cl to Si 3.12", "Cl to Si 3.12", "Cl to Si 3.12", "Cl to Si 3.12", "Cl to Si 3.12"], "bader_charge_e": -0.01, "widening_A": {"O": 0.04, "Si": 0.01}, "largest_move_of_a_sheet_atom_A": 0.08, "cell_moment_muB": 0, "gap_between_the_cells_levels_at_Γ_eV": {"r²SCAN+rVV10": 3.38, "HSE06+D3(BJ)": 4.79}}, "top_of_the_path": {"height_A": 1.1, "tilt_degrees": 0, "own_bonds_A": ["Cl–Cl 1.977"], "closest_contacts_A": ["Cl to O 2.75", "Cl to O 2.75", "Cl to O 2.75", "Cl to O 2.75", "Cl to O 2.75", "Cl to O 2.75", "Cl to Si 3.13", "Cl to Si 3.13", "Cl to Si 3.13", "Cl to Si 3.13", "Cl to Si 3.13", "Cl to Si 3.13"], "bader_charge_e": -0.01, "widening_A": {"O": 0.12, "Si": 0.05}, "largest_move_of_a_sheet_atom_A": 0.14, "cell_moment_muB": 0, "gap_between_the_cells_levels_at_Γ_eV": {"r²SCAN+rVV10": 2.77, "HSE06+D3(BJ)": 4.18}, "energy_of_deforming_the_sheet_alone_eV": 0.35}, "path": {"about": "In r²SCAN+rVV10 on the quicker settings, with the smearing's entropy. Here energies count from the first image, in which the gas is already near the sheet, at about -0.13 eV from the free gas. The images include the saddles that were climbed. The others are only roughly relaxed, on springs, and can lie a few per cent over those. Of two humps that mirror each other only one was climbed. ", "images_height_A": [5.74, 5.18, 4.64, 4.19, 3.85, 3.34, 2.76, 2.2, 1.65, 1.1, 0.53, -0.02, -0.57, -1.13, -1.69, -2.24, -2.79, -3.35, -3.86, -4.25, -4.66, -5.18, -5.74], "images_eV": [0.0, -0.07, -0.08, 0.23, 0.96, 1.4, 1.22, 1.04, 1.36, 1.64, 1.31, 1.0, 1.35, 1.64, 1.33, 1.04, 1.24, 1.39, 0.91, 0.17, -0.09, -0.07, 0.0], "images_tilt_degrees": [55, 55, 56, 42, 15, 2, 1, 0, 0, 0, 0, 0, 0, 0, 0, 0, 1, 6, 19, 44, 57, 57, 57], "saddles": [{"height_A": 1.1, "eV": 1.64}]}, "structures": {"about": "Cartesian positions in Å, from r²SCAN+rVV10, of the guest and then of 24 of the sheet's atoms about its way.", "cell": [[13.154, 4.557, 0.0], [-10.523, 9.113, 0.0], [0.0, 0.0, 18.0]], "empty": ["O 1.33 2.30 2.15", "O 1.30 2.26 -2.15", "O 2.61 0.00 2.15", "O 2.65 0.00 -2.15", "O -1.30 2.26 2.15", "O -1.33 2.30 -2.15", "Si -2.63 -1.52 1.61", "O -2.63 -1.52 0.00", "Si -2.63 -1.52 -1.61", "Si 0.00 -3.04 1.61", "O 0.00 -3.04 0.00", "Si 0.00 -3.04 -1.61", "O -1.30 -2.26 2.15", "O -1.33 -2.30 -2.15", "Si -2.63 1.52 1.61", "O -2.63 1.52 0.00", "Si -2.63 1.52 -1.61", "O -2.65 0.00 2.15", "O -2.61 0.00 -2.15", "Si 2.63 -1.52 1.61", "O 2.63 -1.52 0.00", "Si 2.63 -1.52 -1.61", "O 1.33 -2.30 2.15", "O 1.30 -2.26 -2.15"], "well_before_the_top": ["Cl -0.29 0.00 4.29", "Cl 1.38 -0.07 5.35", "O 1.28 2.23 2.15", "O 1.29 2.23 -2.15", "O 2.69 0.00 2.14", "O 2.69 0.00 -2.14", "O -1.36 2.35 2.14", "O -1.34 2.33 -2.14", "Si -2.63 -1.52 1.61", "O -2.63 -1.51 0.00", "Si -2.63 -1.52 -1.62", "Si 0.00 -3.04 1.61", "O 0.00 -3.04 0.00", "Si 0.00 -3.04 -1.61", "O -1.36 -2.35 2.14", "O -1.34 -2.33 -2.14", "Si -2.63 1.52 1.61", "O -2.63 1.51 0.00", "Si -2.63 1.52 -1.62", "O -2.54 0.00 2.16", "O -2.57 0.00 -2.16", "Si 2.63 -1.52 1.62", "O 2.63 -1.52 0.00", "Si 2.63 -1.52 -1.61", "O 1.28 -2.23 2.15", "O 1.29 -2.23 -2.15"], "well_within_the_opening": ["Cl 0.00 0.00 -0.96", "Cl 0.00 0.00 0.97", "O 1.33 2.32 2.16", "O 1.34 2.33 -2.16", "O 2.68 0.01 2.16", "O 2.67 0.01 -2.16", "O -1.35 2.32 2.16", "O -1.34 2.31 -2.16", "Si -2.64 -1.53 1.62", "O -2.64 -1.53 0.00", "Si -2.64 -1.53 -1.62", "Si 0.01 -3.05 1.62", "O 0.01 -3.05 0.00", "Si 0.01 -3.05 -1.62", "O -1.34 -2.33 2.16", "O -1.33 -2.32 -2.16", "Si -2.65 1.52 1.62", "O -2.65 1.52 0.00", "Si -2.65 1.52 -1.62", "O -2.67 -0.01 2.16", "O -2.68 -0.01 -2.16", "Si 2.65 -1.52 1.62", "O 2.65 -1.52 0.00", "Si 2.65 -1.52 -1.62", "O 1.34 -2.31 2.16", "O 1.35 -2.32 -2.16"], "top_of_the_path": ["Cl 0.00 0.00 0.12", "Cl 0.00 0.00 2.09", "O 1.36 2.39 2.12", "O 1.29 2.25 -2.11", "O 2.75 0.02 2.12", "O 2.66 0.01 -2.11", "O -1.39 2.37 2.11", "O -1.34 2.30 -2.11", "Si -2.67 -1.56 1.62", "O -2.71 -1.58 0.01", "Si -2.64 -1.53 -1.60", "Si 0.02 -3.09 1.62", "O 0.02 -3.13 0.01", "Si 0.01 -3.06 -1.60", "O -1.36 -2.39 2.11", "O -1.33 -2.31 -2.11", "Si -2.69 1.53 1.62", "O -2.72 1.55 0.01", "Si -2.65 1.52 -1.60", "O -2.75 -0.02 2.12", "O -2.59 -0.01 -2.11", "Si 2.69 -1.53 1.62", "O 2.72 -1.55 0.01", "Si 2.65 -1.52 -1.60", "O 1.39 -2.37 2.12", "O 1.30 -2.24 -2.11"]}, "run_times": ["r²SCAN+rVV10 relaxations of the perfect sheet's unit in VASP, at eight lattice constants (12 atoms): 2,775 s on 8 vCPUs (AMD EPYC).", "r²SCAN+rVV10 relaxation in VASP, with any trials of other spin states, 5 runs (84 to 86 atoms): 562 to 1,625 s each on 16 vCPUs (AMD EPYC).", "r²SCAN+rVV10 relaxation in VASP, with any trials of other spin states (2 atoms): 203 s on 8 vCPUs (Intel Xeon).", "a search for resting places and paths, by the learned potential PET-MAD-S 1.6 (86 atoms): 464 s on 8 vCPUs (Intel Xeon).", "r²SCAN+rVV10 relaxation of one image across its path, in VASP, 23 runs (86 atoms): 239 to 548 s each on 16 vCPUs (AMD EPYC, Intel Xeon).", "r²SCAN+rVV10 search for a saddle in VASP, with the guest's vibrations and any trials of other spin states there (86 atoms): 1,472 s on 16 vCPUs (AMD EPYC).", "single points in VASP, with any trials of other spin states, by r²SCAN+rVV10, rev-vdW-DF2, RPBE+D3(0), 4 runs (84 to 86 atoms): 644 to 1,621 s each on 16 vCPUs (AMD EPYC, Intel Xeon).", "single points in VASP, with any trials of other spin states, by r²SCAN+rVV10, HSE06+D3(BJ), 4 runs (84 to 86 atoms): 429 to 590 s each on 32 vCPUs (AMD EPYC, Intel Xeon).", "single points in VASP, with any trials of other spin states, by r²SCAN+rVV10 (84 atoms): 388 s on 16 vCPUs (AMD EPYC).", "the guest's vibrations by finite differences, in r²SCAN+rVV10, in VASP (2 atoms): 453 s on 8 vCPUs (AMD EPYC).", "single points in VASP, with any trials of other spin states, by r²SCAN+rVV10, rev-vdW-DF2, RPBE+D3(0) (2 atoms): 167 s on 8 vCPUs (AMD EPYC).", "single points in VASP, with any trials of other spin states, by r²SCAN+rVV10, HSE06+D3(BJ) (2 atoms): 165 s on 8 vCPUs (AMD EPYC).", "single points in VASP, with any trials of other spin states, by r²SCAN+rVV10 (2 atoms): 56 s on 8 vCPUs (AMD EPYC)."]}